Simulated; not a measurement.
{"formula": "Y2Si", "space_group": "Pnma", "property": "magnetic ordering temperature, exchange couplings and magnons", "method": {"name": "r²SCAN linear response, with a classical Monte Carlo", "program": "The DFT code and UppASD 6.0.2"}, "notes": ["The spins are turned slightly, with all the electrons free to relax, and the energy is mapped on E = −Σ J e·e over pairs of unit vectors, so a positive J favours parallel spins.", "The Curie–Weiss temperature is much rougher than an ordering temperature, and can have the wrong sign where couplings compete.", "A coupling's neighbours are the number of such pairs that an atom of its first site has, on average.", "An element's sites are numbered as they come in the structure.", "The remaining notes are on the crystal's structure and ground state.", "r²SCAN can give a metal moments that are too large, or that the real one lacks, and can choose the wrong order."], "caution": "Some of these results are doubtful; see the notes after them.", "structure": {"cell": {"a": 7.74, "b": 4.377, "c": 9.049}, "sites": [["Y", "4c", 0.0322, 0.25, 0.1651], ["Y", "4c", 0.1405, 0.25, 0.5636], ["Si", "4c", 0.2498, 0.25, 0.8706]], "relaxed_in": "r²SCAN", "starting_structure": "a calculated one from the Open Quantum Materials Database"}, "values": {"curie_temperature_K": 591, "mean_field_temperature_K": 967, "curie_weiss_temperature_K": 958, "model_keeps_the_order": true, "magnon_bandwidth_meV": 996, "mean_spins_with_what_they_induce_μB": {"Y1": 0.93, "Y2": 0.89}, "chief_couplings": [{"pair": "Y2–Y2", "distance_Å": 3.29, "neighbours": 2, "J_meV": 64.6}, {"pair": "Y1–Y2", "distance_Å": 3.47, "neighbours": 2, "J_meV": 34.4}, {"pair": "Y1–Y2", "distance_Å": 3.55, "neighbours": 2, "J_meV": 27.6}, {"pair": "Y1–Y2", "distance_Å": 3.67, "neighbours": 1, "J_meV": 20.7}, {"pair": "Y1–Y2", "distance_Å": 3.7, "neighbours": 1, "J_meV": 22.6}, {"pair": "Y1–Y1", "distance_Å": 3.74, "neighbours": 2, "J_meV": 34.5}]}, "ground_state": {"method": "r²SCAN", "program": "dft", "energy_above_hull_meV_per_atom": 55, "magnetic_order": "ferromagnetic"}, "notes_on_the_results": {"notes": ["In this calculation it is a metal. The moment on Si (0.14 μB) counts as induced, and not as a spin. Induced moments are by Hirshfeld's partitioning.", "All of one atom's couplings add up to: Y1 +229, Y2 +269 meV. The model fades them out between 12 and 24 Å, and each sum is of the faded ones, though the chief couplings are given whole.", "In the model this order is stable against every small turn, so no spiral, canting or other order lies lower.", "Moments this small change their size as they turn, which the model leaves out, so the temperatures may be wrong by a factor of two or more.", "The magnons are from linear spin-wave theory without anisotropy, and the stiffness D of ħω = Dq² is 402 meV Å², the geometric mean of three principal values that run from 340 to 540. That is an exchange stiffness A of 3.8 pJ/m. But the long waves depend too much on distant couplings for that to be given as a value. The higher magnons would be broadened by the electrons' spin flips. The model holds these small moments at a fixed size, so its magnons may be far off.", "The response is on a k-mesh of 396 points, with a smearing of 0.1 eV.", "A metal's distant couplings converge slowly. In our test on 142 metals of up to 16 atoms, by the force theorem, a k-mesh 1.5 times as fine, with the couplings faded out by 36 Å, changed the mean-field temperature by a median 1%. It changed those stiffnesses and magnon speeds that we would give as values by a median 3%, and one in ten by over 14%, and it reversed the order's stability against small turns in 9 of the metals."]}, "run_times": {"this_property": ["r²SCAN single point (12 atoms, 54 k-points, spin-polarised, light settings): 13 s on 4 vCPUs (AMD EPYC).", "r²SCAN single point with exchange couplings (12 atoms, 396 k-points, spin-polarised): 23 min on 16 vCPUs (Intel Xeon).", "UppASD, classical Heisenberg Monte Carlo temperature scan with the model's ground state and spin waves (8 spins and 6,048 couplings per cell, supercells of some thousands of spins): 6.2 min on 4 vCPUs (AMD EPYC).", "Together these used 6.5 vCPU-hours."]}}